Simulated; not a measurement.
{"formula": "NiRh2Pt6", "space_group": "C2/m", "property": "orbital make-up of the electronic states", "method": {"name": "r²SCAN, with Löwdin's projections of the states", "program": "our DFT code", "known_error": "In our tests on 61 crystals, our DFT code and VASP agreed within 0.05 eV on a centre and 1 point on a share nine times in ten, but another choice of orbitals often changes a share by 10 to 60% of itself, and typically moves a centre by 0.1 eV, or by 0.3 for an early metal's d and 0.7 for a metal's p."}, "notes": ["Our DFT code projects the states on free atoms' orbitals, made orthogonal by Löwdin's method, and our own script averages over energy, so counts and shares are approximate.", "A shell's centre is the mean energy of the middle 80% of its filled states, over all its element's atoms, and its marks are the means around their 10% and 90% points. Its count includes its share of the bonds, so a formally empty shell has one too.", "Energies are from the Fermi level, and states are counted down to −12 eV. A shell may have gaps between its marks, so its centre is a mean and needn't be a level. Weight in a distant band can pull a mark far out, and the centre too.", "Densities of states are of both spins, and are converged to about 5%, except beside narrow peaks and in dips. Those at the Fermi level are averaged over about 0.1 eV, so beside a steep edge they take in its tail.", "The rest of the states lies in shells that aren't named, such as most elements' outer s, or in no orbital, as between the atoms. Most metals' empty p shells aren't projected on, so their neighbours' counts and shares take in part of that weight.", "These states are calculated without spin–orbit coupling, which would split Pt 5d.", "The remaining notes are on the crystal's structure and ground state.", "The magnetic orders were compared without spin–orbit coupling, which is strong on Rh, and can change which is lowest.", "r²SCAN can give a metal moments that are too large, or that the real one lacks, and can choose the wrong order."], "structure": {"cell": {"a": 8.685, "b": 3.875, "c": 8.21, "beta": 108.22}, "sites": [["Ni", "2a", 0, 0, 0], ["Rh", "4i", 0.3351, 0, 0.4469], ["Pt", "4i", 0.0012, 0, 0.3297], ["Pt", "4i", 0.3333, 0, 0.1089], ["Pt", "4i", 0.3339, 0, 0.7778]], "relaxed_in": "r²SCAN", "starting_structure": "a calculated one from the Alexandria database"}, "values": {"filled_shells": {"Ni 3d": {"electrons_per_atom": 8.7, "centre_eV": -2.21, "lower_mark_eV": -4.3, "upper_mark_eV": -0.7}, "Rh 4d": {"electrons_per_atom": 8.2, "centre_eV": -2.8, "lower_mark_eV": -5.7, "upper_mark_eV": -0.5}, "Pt 5d": {"electrons_per_atom": 8.9, "centre_eV": -3.61, "lower_mark_eV": -6.1, "upper_mark_eV": -0.8}}, "states_at_the_fermi_level_per_eV_per_atom": 1.15, "mean_states_per_eV_per_atom_in_ranges_from_the_fermi_level": {"−1.5 to 0 eV": 1.32, "−0.3 to 0 eV": 1.34, "0 to 0.3 eV": 1.2, "0 to 1.5 eV": 0.69}, "shares_at_the_fermi_level_percent": {"Pt 5d": 57, "Rh 4d": 27, "Ni 3d": 10, "the rest": 5}, "states_at_the_fermi_level_per_eV_per_atom_of_its_element": {"Ni 3d": 1.09, "Rh 4d": 1.43, "Pt 5d": 0.98}}, "ground_state": {"method": "r²SCAN", "program": "our DFT code", "energy_above_hull_meV_per_atom": 17, "magnetic_order": "ferromagnetic"}, "notes_on_the_results": {"notes": ["Within 1.5 eV of the Fermi level the density of states, per eV and atom and averaged over about 0.1 eV, is highest (1.45) at −0.25 eV. Within 1.5 eV of the Fermi level it is lowest (0.26) at +1.45 eV."]}, "run_times": {"this_property": ["Our DFT code, r²SCAN single point with density of states (9 atoms, 500 k-points, 3,249-point k-mesh for the density of states, spin-polarised): 2.2 min on 16 vCPUs (AMD EPYC)."]}}